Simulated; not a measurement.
{"formula": "Cs3Ca2PaSe6", "space_group": "C2/m", "property": "spin–orbit splittings at the band edges", "method": {"name": "r²SCAN with spin–orbit coupling", "program": "dft", "known_error": "In our tests on 11 semiconductors with no atom heavier than tellurium, r²SCAN's split-off energies were typically 5% under the measured ones (in Carrier and Wei, arXiv:cond-mat/0403409), while its gaps are usually too narrow, and its spin splittings have had only one test against measurement (Sakano et al., arXiv:1205.3005)."}, "notes": ["The bands, and so the gap, were made self-consistent with spin–orbit coupling, with no atom moved.", "The crystal has an inversion, which with time reversal keeps every level twofold, so no band's spins are split.", "Coordinates of k are in the reciprocal axes of the conventional cell.", "The remaining notes are on the crystal's structure and ground state.", "Few compounds of Pa have been made, so a missing competing phase is likelier than usual.", "The gap in r²SCAN+rVV10 is typically 20 to 30% too narrow, by our tests.", "With spin–orbit coupling a gap in r²SCAN+rVV10 is usually too narrow, so it needn't be nearer the real one than the gap without."], "values": {"r²SCAN_gap_without_the_coupling_eV": 2.04, "r²SCAN_gap_with_the_coupling_eV": 1.89, "valence_top_at": "near k = (0.17, 1, 0.33)", "conduction_bottom_at": "zone-boundary point k = (0, 0, 0.5)", "valence_spin_splitting_meV": 0, "valence_spin_splitting_coefficient_α_eV_Å": 0, "conduction_spin_splitting_meV": 0, "conduction_spin_splitting_coefficient_α_eV_Å": 0}, "structure": {"cell": {"a": 7.415, "b": 12.826, "c": 8.637, "beta": 106.48}, "sites": [["Cs", "2a", 0, 0, 0], ["Cs", "4g", 0, 0.3254, 0], ["Ca", "4h", 0, 0.166, 0.5], ["Pa", "2d", 0, 0.5, 0.5], ["Se", "4i", 0.2503, 0, 0.6903], ["Se", "8j", 0.2191, 0.3429, 0.6864]], "relaxed_in": "r²SCAN+rVV10", "starting_structure": "a calculated one from the Alexandria database"}, "ground_state": {"method": "r²SCAN+rVV10", "program": "dft", "energy_above_hull_meV_per_atom": 0, "magnetic_order": "none"}, "notes_on_the_results": {"notes": ["Without the coupling, the conduction edge at the zone-boundary point k = (0, 1, 0.5) has three levels within 277 meV. With it, the second pair of levels there lies 289 meV higher than the first, and the third 358 meV higher. The closest fit to one threefold level has a split-off energy of 184 meV. That doesn't count as a value, since they may be unrelated f levels of Pa.", "Without the coupling, the valence edge isn't a threefold level that lies clear of the other bands, so it gets no split-off energy."]}, "run_times": {"this_property": ["r²SCAN single point, 2 runs (12 atoms): 18 s (3×3×3 k-mesh) and 39 s (100 k-points) on 4 vCPUs (Intel Xeon).", "r²SCAN single point with band energies, 2 runs (12 atoms, 3×3×3 k-mesh): 14 s (bands at 55 k-points) and 17 s (bands at 77 k-points) on 16 vCPUs (Intel Xeon).", "r²SCAN+SOC single point with band energies (12 atoms, 3×3×3 k-mesh, with a search for the band edges over many further k-points): 10 s on 16 vCPUs (AMD EPYC).", "Together these used 15 vCPU-minutes."]}}